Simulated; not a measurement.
{"formula": "BaCaZnBi2", "space_group": "Cmc2_1", "property": "band gap", "method": {"name": "HSE06, without phonons or spin–orbit coupling, but for the values that name the coupling", "program": "dft"}, "notes": ["HSE06's band edges were sought on its k-mesh, at points where the ground state's bands lie at or near their edges, and where its own levels pointed to a narrower gap. So a place that symmetry doesn't fix is usually taken from those bands, and is only rough.", "The change that spin–orbit coupling makes to the gap is from HSE06 made self-consistent with it.", "In our tests on 16 gaps under 4 eV, HSE06 with the coupling was 0.2 eV narrower than measured on average, and it can be 1 eV narrower in an ionic crystal.", "Coordinates of k are in the reciprocal axes of the conventional cell."], "caution": "Some of these results are doubtful; see the notes after them.", "structure": {"cell": {"a": 4.746, "b": 18.498, "c": 7.447}, "sites": [["Ba", "4a", 0, 0.2022, 0], ["Ca", "4a", 0, 0.014, 0.284], ["Zn", "4a", 0, 0.4122, 0.1273], ["Bi", "4a", 0, 0.1582, 0.5231], ["Bi", "4a", 0, 0.4384, 0.5095]], "relaxed_in": "r²SCAN+rVV10", "starting_structure": "a calculated one from the Open Quantum Materials Database"}, "values": {"band_gap_eV": 0.36, "gap_type": "indirect", "valence_top_at": "near k = (0, 0.17, 0)", "conduction_bottom_at": "zone-boundary point k = (0, 1, 0)", "least_direct_gap_eV": 0.49, "least_direct_gap_at": "Γ", "band_gap_with_spin_orbit_eV": 0.0}, "ground_state": {"method": "r²SCAN+rVV10", "program": "dft", "energy_above_hull_meV_per_atom": 0, "band_gap_eV": 0.24, "band_gap_with_spin_orbit_eV": 0.0, "magnetic_order": "none"}, "notes_on_the_results": {"notes": ["At their nearest, the two edges' k-points lie 0.28 Å⁻¹ apart.", "With the coupling, any gap is under 0.05 eV."], "on_the_method": {"known_error": "In our tests on 27 semiconductors to which it gave under 1 eV, HSE06 missed the measured gap by 0.2 eV on average."}}, "run_times": {"this_property": ["HSE06 single point with band energies, 4 runs (10 atoms): from 41 s (48 k-points, bands at 1 k-point) to 54 s (48 k-points, bands at 4 k-points) on 16 vCPUs (AMD EPYC), summing to 3.2 min.", "HSE06+SOC single point with band energies (10 atoms, 36 k-points, bands at 1 k-point): 6.0 min on 32 vCPUs (AMD EPYC).", "Together these used 4.1 vCPU-hours."]}}